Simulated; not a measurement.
{"formula": "Cu4O3", "space_group": "I4_1/amd", "property": "the band gap in LAK, TASK, mTASK or HLE17, semilocal stand-ins for a hybrid", "method": {"name": "a meta-GGA made for gaps, starting from the crystal as relaxed in r²SCAN", "program": "VASP 6.6.1", "settings": {"functional": "HLE17"}, "run_in": "HLE17", "in_general": "Each meta-GGA is self-consistent on the ground state's structure and magnetic order, without spin–orbit coupling. Against measured gaps, our mean signed errors for s–p semiconductors and for insulators over 4.5 eV were: TASK +0.1 and −0.5 eV, mTASK +0.4 and +0.5, LAK −0.2 and −2.4, HLE17 −0.3 and −1.7, and r²SCAN −0.6 and −2.5. All were low for oxides with empty d shells, and TASK averaged −0.7 in oxides and fluorides. VASP gives the levels, and our own scripts find the band edges. Any check in GPAW calls Libxc through a wrapper of our own for LAK and HLE17, and makes some of its PAW files afresh.", "caveats": ["HLE17's authors scaled its exchange and correlation empirically, partly to match semiconductors' measured band gaps, and this crystal may have been among those used."]}, "values": {"band_gap_in_HLE17_in_eV": 0.53, "excess_of_the_least_direct_gap_over_the_band_gap_in_HLE17_in_eV": 0.08}, "structure": {"origin_choice": 2, "cell": {"a": 5.799, "c": 9.846}, "sites": [["Cu", "8c", 0, 0, 0], ["Cu", "8d", 0, 0, 0.5], ["O", "4a", 0, 0.75, 0.125], ["O", "8e", 0, 0.25, 0.1366]], "relaxed_in": "r²SCAN", "starting_structure": "a measured one from the Crystallography Open Database"}, "notes_on_the_results": {"notes": ["Band gap in HLE17, by VASP, on the structure and in the magnetic order that r²SCAN gave: 0.53 eV, indirect. The least direct gap is 0.61 eV. That is in the zone of the magnetic cell, which is twice as large as the crystal's primitive cell and folds its bands.", "Band gap in r²SCAN itself, by our DFT code in the ground state: 0.60 eV, indirect.", "Moments within atomic spheres in HLE17: Cu 0.02 to 0.53 μB (r²SCAN has 0.02 to 0.57), O 0.00 to 0.17 μB (r²SCAN has 0.00 to 0.15)."]}, "run_times": {"this_calculation": ["VASP, HLE17 ground state and band-edge search, including its r²SCAN start (28 atoms, 60 k-points, spin-polarised): 77 min on 16 vCPUs (Intel Xeon)."]}}